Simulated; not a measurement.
{"formula": "CaLaFeMoO6", "space_group": "Pc", "property": "band gap and magnetic moments under pressure", "method": {"name": "r²SCAN+U (U = 2.5 eV on Fe and 2.7 eV on Mo), from cells of slightly less and more volume with the shape and atoms relaxed, at 0 K", "program": "dft", "known_error": "In our tests of r²SCAN on nine mostly stiff crystals without moments, the gap's dE/d ln V was on average 1.0 eV from the measured one and its dE/dP 7 meV per GPa, though a soft crystal's error per GPa can be many times that, and those tests say nothing of a magnet's slopes."}, "notes": ["The remaining notes are on the crystal's structure and ground state.", "The gap in r²SCAN+U may be too narrow, but a U on Mo or W can also open a gap in a crystal that is really a metal.", "r²SCAN+U can choose the wrong magnetic order, or give one to a crystal that really has none."], "caution": "Some of these results are doubtful; see the notes after them.", "values": {"gap_slope_with_pressure_meV_per_GPa": -0.9, "gap_slope_with_log_volume_eV": 0.16, "least_direct_gap_slope_with_log_volume_eV": 0.46, "log_moment_slope_with_log_volume": 0.22, "hydrostatic_bulk_modulus_GPa": 179}, "structure": {"cell": {"a": 5.534, "b": 5.641, "c": 9.513, "beta": 124.9}, "sites": [["Ca", "2a", 0, 0.2004, 0], ["La", "2a", 0.4712, 0.2892, 0.4962], ["Fe", "2a", 0.2345, 0.2504, 0.7492], ["Mo", "2a", 0.7338, 0.2493, 0.2478], ["O", "2a", 0.0776, 0.0343, 0.2958], ["O", "2a", 0.3837, 0.4596, 0.1993], ["O", "2a", 0.4875, 0.0373, 0.7067], ["O", "2a", 0.578, 0.2699, 1.0005], ["O", "2a", 0.9038, 0.2242, 0.498], ["O", "2a", 0.9796, 0.4588, 0.7949]], "relaxed_in": "r²SCAN+U (U = 2.5 eV on Fe and 2.7 eV on Mo)", "starting_structure": "a calculated one from the Materials Project"}, "ground_state": {"method": "r²SCAN+U", "program": "dft", "energy_above_hull_meV_per_atom": 17, "band_gap_eV": 0.97, "magnetic_order": "ferrimagnetic"}, "notes_on_the_results": {"notes": ["With 2% less and more volume (steps of 0.02 in ln V), and the shape and atoms relaxed, in the same magnetic order, the pressure changes by +3.74 and −3.42 GPa, which is a bulk modulus of 179 GPa. Each 1% of volume changes a by 0.31%, b by 0.34% and c by 0.33%, and the angles too.", "The r²SCAN+U gap changes by −4 meV when squeezed and by +3 meV when stretched, so dE/d ln V is 0.16 eV and dE/dP is −0.9 meV per GPa.", "The least direct gap changes by −10 meV when squeezed and by +8 meV when stretched, so its dE/d ln V is 0.46 eV and its dE/dP is −2.6 meV per GPa.", "The integral of the spin density's size, which is 0.65 μB per atom, changes by −0.45% when squeezed and by +0.44% when stretched, so d ln m/d ln V is 0.22. The net moment doesn't change.", "A slope of under 1 eV in the volume is within the method's error, so even its sign is unsure."]}, "run_times": {"this_property": ["r²SCAN+U relaxation in a fixed cell, 7 runs (20 atoms, 150 k-points, spin-polarised): from 60 s (2 steps) to 2.5 min (6 steps) on 16 vCPUs (AMD EPYC), summing to 12 min.", "r²SCAN+U single point with band energies, 3 runs (20 atoms, 150 k-points, spin-polarised): from 40 s (bands at 49 k-points) to 49 s (bands at 61 k-points) on 16 vCPUs (AMD EPYC), summing to 2.3 min.", "Together these used 3.9 vCPU-hours."]}}